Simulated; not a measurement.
{"formula": "Ge2Se3S", "space_group": "Cm", "property": "Seebeck coefficient against doping and temperature", "of": {"carriers": "holes"}, "method": {"name": "Boltzmann equation at a constant relaxation time, on r²SCAN's bands with spin–orbit coupling and without rVV10", "program": "The DFT code and BoltzTraP2 26.3.1", "known_error": "In our only tests with gaps over 1 eV in r²SCAN, on three oxides and TiCoSb, whose gaps reach 2.2 eV, it fell short of all 14 measured coefficients, typically by a third."}, "notes": ["BoltzTraP2 interpolated the bands from 322 k-points that symmetry leaves distinct, and misses further points near the edges by about 1 meV.", "Each mass is that of one parabolic band with as many holes and the same conductivity or Seebeck coefficient.", "The values without an axis are for grains of all orientations side by side. In so low a symmetry the axes are the conductivity's principal ones, which are found anew at each doping and temperature.", "While one sign of carrier conducts, the coefficient depends on how the relaxation time changes with energy, and not on its length. The second set of values has scattering in proportion to the density of states, which in doped crystals missed measurements by more, nearly always falling short, and sometimes had the wrong sign.", "Doping only moves the Fermi level in the static crystal's bands, which is crude at 10²¹ per cm³. Phonon drag and polarons are left out, and whether the crystal can be so doped or so heated isn't calculated.", "The remaining notes are on the crystal's structure and ground state.", "The gap in r²SCAN+rVV10 is typically 20 to 30% too narrow, by our tests."], "caution": "Some of these results are doubtful; see the notes after them.", "values": {"net_doping_per_cm3": [1e+18, 1e+19, 1e+20, 1e+21], "seebeck_coefficient_microvolt_per_K": {"300 K": [640, 443, 253, 100], "600 K": [736, 538, 341, 155], "900 K": [769, 577, 380, 184]}, "seebeck_coefficient_with_scattering_by_density_of_states_microvolt_per_K": {"300 K": [550, 354, 174, 52], "600 K": [665, 467, 273, 106], "900 K": [632, 524, 328, 143]}, "seebeck_coefficient_by_axis_microvolt_per_K": {"best conducting": {"300 K": [636, 439, 249, 98], "600 K": [733, 535, 339, 154], "900 K": [771, 577, 379, 185]}, "second": {"300 K": [651, 454, 264, 112], "600 K": [749, 550, 354, 165], "900 K": [778, 585, 387, 189]}, "third": {"300 K": [633, 436, 244, 88], "600 K": [723, 524, 328, 142], "900 K": [754, 566, 368, 174]}}, "conductivity_over_relaxation_time_1e18_per_ohm_m_s": {"300 K": [0.016, 0.16, 1.6, 14], "600 K": [0.013, 0.13, 1.3, 12], "900 K": [0.011, 0.11, 1.1, 10]}, "conductivity_over_relaxation_time_by_axis_1e18_per_ohm_m_s": {"best conducting": {"300 K": [0.021, 0.2, 2.0, 17], "600 K": [0.017, 0.17, 1.6, 15], "900 K": [0.014, 0.14, 1.4, 12]}, "second": {"300 K": [0.015, 0.15, 1.5, 15], "600 K": [0.014, 0.14, 1.4, 13], "900 K": [0.012, 0.12, 1.2, 11]}, "third": {"300 K": [0.013, 0.13, 1.3, 10], "600 K": [0.0098, 0.098, 0.96, 8.2], "900 K": [0.0077, 0.076, 0.75, 6.6]}}, "undoped_seebeck_coefficient_microvolt_per_K": {"900 K": -488}, "undoped_seebeck_coefficient_with_scattering_by_density_of_states_microvolt_per_K": {"900 K": -780}, "undoped_seebeck_coefficient_by_axis_microvolt_per_K": {"best conducting": {"900 K": -624}, "second": {"900 K": -432}, "third": {"900 K": -385}}, "undoped_conductivity_over_relaxation_time_1e18_per_ohm_m_s": {"900 K": 0.0016}, "undoped_conductivity_over_relaxation_time_by_axis_1e18_per_ohm_m_s": {"best conducting": {"900 K": 0.0018}, "second": {"900 K": 0.0015}, "third": {"900 K": 0.0015}}, "undoped_carriers_of_each_sign_per_cm3": {"900 K": 2.8e+16}, "fermi_level_below_the_valence_band_top_eV": {"300 K": [-0.12, -0.06, 0.01, 0.11], "600 K": [-0.31, -0.19, -0.07, 0.08], "900 K": [-0.52, -0.34, -0.16, 0.04]}, "conductivity_mass_in_electron_masses": {"300 K": [1.8, 1.8, 1.8, 2.0], "600 K": [2.1, 2.1, 2.1, 2.3], "900 K": [2.5, 2.5, 2.6, 2.8]}, "seebeck_mass_in_electron_masses": {"300 K": [3.1, 3.1, 3.2, 3.6], "600 K": [3.3, 3.3, 3.3, 3.2], "900 K": [3.0, 3.0, 3.0, 2.8]}, "highest_power_factor_over_relaxation_time_1e10_W_per_m_K2_s": {"300 K": 14, "600 K": 29, "900 K": 34}, "doping_at_that_power_factor_per_cm3": {"300 K": 6e+20, "600 K": 8e+20, "900 K": 1e+21}, "seebeck_coefficient_at_that_power_factor_microvolt_per_K": {"300 K": 128, "600 K": 170, "900 K": 184}, "gap_of_these_bands_eV": 1.39}, "structure": {"cell": {"a": 10.997, "b": 6.062, "c": 6.196, "beta": 124.58}, "sites": [["Ge", "4b", 0, 0.2476, 0], ["Se", "2a", 0.1346, 0, 0.355], ["Se", "2a", 0.3659, 0, 0.081], ["Se", "2a", 0.6286, 0, 0.9065], ["S", "2a", 0.8751, 0, 0.6771]], "relaxed_in": "r²SCAN+rVV10", "starting_structure": "a calculated one from the Open Quantum Materials Database"}, "ground_state": {"method": "r²SCAN+rVV10", "program": "dft", "energy_above_hull_meV_per_atom": 43, "magnetic_order": "none"}, "notes_on_the_results": {"notes": ["The bands have a gap of 1.39 eV, against a gap of 1.39 eV without spin–orbit coupling.", "Within 0.3 eV of their top, the valence bands have maxima at a point near k = (0.67, 0, −0.65) (2 valleys, in one spin–orbit branch), at a point near k = (0.64, 0, −0.64) (2 valleys, in one spin–orbit branch, 0.02 eV lower) and at Γ (one valley, 0.03 eV lower). Here k is in the reciprocal axes of the conventional cell. Valleys with a barrier of under 15 meV between them count as one. Where the coupling parts the spins, a valley that is named for a point may lie beside it.", "At 900 K and light doping, the undoped crystal's own electrons and holes shrink the second set's values, which then hang on the gap.", "The undoped values hang on the gap, and the coefficient above all on the assumption that electrons and holes have the same relaxation time. At 900 K they hold only for a perfect crystal, since a real one's defects can outnumber so few carriers. At 300 and 600 K the gap is too wide for the sums to give them.", "The highest power factor is sought among the dopings of 10¹⁷ to 10²¹ per cm³ that give the coefficient the carriers' own sign, and leave the Fermi level within 0.5 eV of the gap. At 900 K it is still rising at one of those limits."]}, "run_times": {"this_property": ["r²SCAN single point, 2 runs (6 atoms): 10 s (60 k-points) and 18 s (6×6×6 k-mesh) on 4 vCPUs (AMD EPYC).", "r²SCAN single point with band energies, 2 runs (6 atoms, 60 k-points): 10 s (bands at 15 k-points) and 23 s (bands at 117 k-points) on 4 vCPUs (AMD EPYC).", "r²SCAN+SOC single point with band energies, 3 runs (6 atoms, 60 k-points): from 18 s (bands at 68 k-points) to 37 s (bands at 219 k-points) on 16 vCPUs (AMD EPYC), summing to 76 s.", "BoltzTraP2, band interpolation and Boltzmann transport (6 atoms, 12 bands, 322 irreducible k-points): 6 s on 4 vCPUs (AMD EPYC).", "BoltzTraP2, band interpolation and search for valleys (6 atoms, 12 bands, 322 irreducible k-points): 3 s on 4 vCPUs (AMD EPYC).", "Together these used 25 vCPU-minutes."]}}